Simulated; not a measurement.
{"formula": "Mg2Pt4Si3", "space_group": "Cmce", "property": "relaxed structure and formation energy", "method": {"name": "r²SCAN", "program": "our DFT code", "known_error": "On alloys and other crystals with few anions or none in our tests, it missed measured formation enthalpies by 0.05 eV per atom and volumes by 1.5% on average. Its competing phases and elements may have used any of our builds. Put on one zero, their energies agreed within 0.13 meV per atom in nine of ten, but about one magnetic run in fifty ended in another state."}, "notes": ["A learned potential took the relaxation's first steps, and DFT finished it. No distortion of lower symmetry was looked for, except any that an order of spins or orbitals brings, so the crystal may be unstable against one.", "The values with spin–orbit coupling rest on a further run, with no atom moved. All the others leave it out. In our tests on six compounds, our DFT code and VASP differed by 0.01 eV per atom on average in the coupling's effect on the formation energy.", "The hull is built from a list of measured and predicted phases of these elements, in the same method. Most of those were relaxed by a learned potential and then loosely by DFT, which in a few left the potential's cell as it was.", "In our tests the cohesive energies of 22 transition metals missed by 0.4 eV per atom on average, and a compound carries its elements' errors in proportion.", "The states at the Fermi level are averaged over about 0.1 eV.", "A label such as Pt1 counts that element's sites, in the structure's order.", "The formation energy is relative to hcp Mg, fcc Pt and diamond Si.", "Our list of phases has no other structure of this formula, so none was compared."], "structure": {"cell": {"a": 5.481, "b": 14.755, "c": 6.943}, "sites": [["Mg", "8f", 0, 0.0918, 0.3967], ["Pt", "8e", 0.25, 0.4325, 0.25], ["Pt", "8f", 0, 0.1781, 0.0351], ["Si", "4a", 0, 0, 0], ["Si", "8e", 0.25, 0.2645, 0.25]], "relaxed_in": "r²SCAN", "before_relaxation": {"source": "a calculated one from the Alexandria database", "space_group": "Cmce", "cell": {"a": 5.528, "b": 14.781, "c": 7.013}, "sites": [["Mg", "8f", 0, 0.0933, 0.3986], ["Pt", "8e", 0.25, 0.4335, 0.25], ["Pt", "8f", 0, 0.1784, 0.0359], ["Si", "4a", 0, 0, 0], ["Si", "8e", 0.25, 0.2654, 0.25]]}}, "values": {"formation_energy_eV_per_atom": -0.781, "energy_above_hull_meV_per_atom": 42, "cohesive_energy_eV_per_atom": 5.24, "band_gap_eV": 0.0, "states_at_fermi_level_per_eV_per_atom": 0.32, "unenhanced_sommerfeld_coefficient_mJ_per_K2_per_mol_of_atoms": 0.76, "density_g_per_cm3": 10.8, "volume_Å3_per_atom": 15.6, "magnetic_order": "none", "formation_energy_with_spin_orbit_eV_per_atom": -0.761, "band_gap_with_spin_orbit_eV": 0.0, "states_at_fermi_level_with_spin_orbit_per_eV_per_atom": 0.33, "dimensions_of_bonding": 3, "is_polar": false, "nearest_neighbours_Å": {"Pt–Si": 2.39, "Mg–Pt": 2.81}, "neighbours": {"Mg": "7 Pt at 2.81 to 3.06 Å, 5 Si (3 at 3.07 and 2 at 3.14 Å) and 3 Mg (1 at 3.07 and 2 at 3.41 Å) [2 more Si at 3.52 Å]", "Pt1": "3 Si (2 at 2.43 and 1 at 2.48 Å), 4 Pt (2 at 2.74 and 2 at 2.91 Å) and 4 Mg (2 at 2.83 and 2 at 2.91 Å)", "Pt2": "5 Si (2 at 2.39, 2 at 2.55 and 1 at 2.64 Å), 3 Mg (1 at 2.81 and 2 at 3.06 Å) and 2 Pt at 2.91 Å", "Si1": "6 Pt (4 at 2.43 and 2 at 2.64 Å) and 6 Mg (2 at 3.07 and 4 at 3.14 Å) [distorted icosahedron]", "Si2": "5 Pt (2 at 2.39, 1 at 2.48 and 2 at 2.55 Å), 2 Si at 2.74 Å and 2 Mg at 3.07 Å [2 more Mg at 3.52 Å]"}, "lowest_mixture_of_other_formulas": [{"formula": "Mg4Pt7Si6", "space_group": "Im-3m", "share_of_atoms": 0.809, "formation_energy_eV_per_atom": -0.824, "structure_is_by_analogy": true}, {"formula": "Pt2Si", "space_group": "I4/mmm", "share_of_atoms": 0.095, "formation_energy_eV_per_atom": -0.769, "structure_is_from": "the Materials Project"}, {"formula": "Mg2Pt3Si", "space_group": "R-3m", "share_of_atoms": 0.095, "formation_energy_eV_per_atom": -0.87, "structure_is_by_analogy": true}], "energy_above_that_mixture_meV_per_atom": 42}, "notes_on_the_results": {"notes": ["The relaxed crystal is itself among the listed phases, one from Alexandria.", "No lower state came from starting with parallel spins."]}, "run_times": {"relaxation_and_ground_state": ["The learned potential PET-MAD, first guess at the structure, which DFT may not use (18 atoms): 12 s on 4 vCPUs (AMD EPYC).", "Our DFT code, r²SCAN single point, 2 runs (18 atoms): 16 s (120 k-points, light settings) and 24 s (36 k-points, spin-polarised) on 4 vCPUs (AMD EPYC).", "Our DFT code, r²SCAN single point, 3 runs (18 atoms): from 9 s to 10 s (both of those: 120 k-points, spin-polarised, light settings) on 16 vCPUs (AMD EPYC), summing to 29 s.", "Our DFT code, r²SCAN relaxation (18 atoms, 160 k-points, 5 steps): 13 s on 16 vCPUs (AMD EPYC).", "Our DFT code, r²SCAN single point with band energies (18 atoms, 160 k-points, bands at 152 k-points): 22 s on 16 vCPUs (AMD EPYC).", "Our DFT code, r²SCAN single point with density of states (18 atoms, 72 k-points, 576-point k-mesh for the density of states): 19 s on 16 vCPUs (AMD EPYC).", "Our DFT code, r²SCAN+SOC single point with density of states (18 atoms, 72 k-points, 576-point k-mesh for the density of states): 45 s on 16 vCPUs (AMD EPYC).", "Together these used 38 vCPU-minutes."]}}